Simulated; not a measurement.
{"formula": "NbPt4Zn3", "space_group": "P4/mmm", "property": "orbital make-up of the electronic states", "method": {"name": "r²SCAN, with Löwdin's projections of the states", "program": "our DFT code", "known_error": "In our tests on 61 crystals, our DFT code and VASP agreed within 0.05 eV on a centre and 1 point on a share nine times in ten, but another choice of orbitals often changes a share by 10 to 60% of itself, and typically moves a centre by 0.1 eV, or by 0.3 for an early metal's d and 0.7 for a metal's p."}, "notes": ["Our DFT code projects the states on free atoms' orbitals, made orthogonal by Löwdin's method, and our own script averages over energy, so counts and shares are approximate.", "A shell's centre is the mean energy of the middle 80% of its filled states, over all its element's atoms, and its marks are the means around their 10% and 90% points. Its count includes its share of the bonds, so a formally empty shell has one too.", "In our tests against measurement (in arXiv:1505.05245 and arXiv:2007.11150), r²SCAN put the d states of Zn and Cd 1.6 to 3.2 eV too high.", "Energies are from the Fermi level, and states are counted down to −12 eV, or −17 for Nb 4d and Zn 3d. A shell may have gaps between its marks, so its centre is a mean and needn't be a level. Weight in a distant band can pull a mark far out, and the centre too.", "Densities of states are of both spins, and are converged to about 5%, except beside narrow peaks and in dips. Those at the Fermi level are averaged over about 0.1 eV, so beside a steep edge they take in its tail.", "The rest of the states lies in shells that aren't named, such as most elements' outer s, or in no orbital, as between the atoms. Most metals' empty p shells aren't projected on, so their neighbours' counts and shares take in part of that weight.", "These states are calculated without spin–orbit coupling, which would split Pt 5d."], "values": {"filled_shells": {"Nb 4d": {"electrons_per_atom": 4.2, "centre_eV": -2.77, "lower_mark_eV": -5.6, "upper_mark_eV": -0.4}, "Pt 5d": {"electrons_per_atom": 9.2, "centre_eV": -3.69, "lower_mark_eV": -6.2, "upper_mark_eV": -1.8}, "Zn 3d": {"electrons_per_atom": 10.0, "centre_eV": -7.5, "lower_mark_eV": -8.0, "upper_mark_eV": -6.3}}, "states_at_the_fermi_level_per_eV_per_atom": 0.29, "mean_states_per_eV_per_atom_in_ranges_from_the_fermi_level": {"−1.5 to 0 eV": 0.43, "−0.3 to 0 eV": 0.33, "0 to 0.3 eV": 0.32, "0 to 1.5 eV": 0.39}, "shares_at_the_fermi_level_percent": {"Nb 4d": 35, "Pt 5d": 32, "Zn 3d": 1, "the rest": 33}, "states_at_the_fermi_level_per_eV_per_atom_of_its_element": {"Nb 4d": 0.82, "Pt 5d": 0.19, "Zn 3d": 0.008}}, "structure": {"cell": {"a": 2.848, "c": 14.469}, "sites": [["Nb", "1a", 0, 0, 0], ["Pt", "2h", 0.5, 0.5, 0.1359], ["Pt", "2h", 0.5, 0.5, 0.3792], ["Zn", "1b", 0, 0, 0.5], ["Zn", "2g", 0, 0, 0.2599]], "relaxed_in": "r²SCAN", "starting_structure": "a calculated one from the Alexandria database"}, "ground_state": {"method": "r²SCAN", "program": "our DFT code", "energy_above_hull_meV_per_atom": 10, "magnetic_order": "none"}, "notes_on_the_results": {"notes": ["Within 1.5 eV of the Fermi level the density of states, per eV and atom and averaged over about 0.1 eV, is highest (0.55) at +1.20 eV. Within 1.5 eV of the Fermi level it is lowest (0.29) at the Fermi level."]}, "run_times": {"this_property": ["Our DFT code, r²SCAN single point with density of states (8 atoms, 432 k-points, 2,645-point k-mesh for the density of states): 14 s on 16 vCPUs (AMD EPYC)."]}}